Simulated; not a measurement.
{"fragment": "Ni(cyclo[CCHCHCHCH])Cp", "formula": "NiC10H9", "abbreviations": {"Cp": "cyclopentadienyl, C5H5"}, "face": "Ni₂Al₃(10-11)", "about": "Part of a network of reactions for the thermal atomic layer deposition of Ni2Al3 on itself. The slab was cut from the crystal at rev-vdW-DF2's lattice (a = 4.023, c = 4.895 Å), and is 8.5 Å thick, with its lowest 56% of atoms held and Al outermost. In rev-vdW-DF2 it had the lowest surface energy of 27 endings of 9 low-index faces that aren't polar, each in its smallest cell, at chemical potentials midway between those of the film's equilibria with its two neighbouring solids. In rev-vdW-DF2's tests of this slab with Cl, CO and an adatom, a finer k-mesh than the energies' moved an energy of adsorption by up to 0.01 eV (0.9%), a wider cell (where the site was the same) by 0.01 eV (0.9%), and more held layers by 0.04 eV (2.9%), where the percentages are of those energies' mean size.", "method": "Plane-wave PAW DFT. rev-vdW-DF2 made the structures and vibrations, from starts that learned potentials proposed, and r²SCAN+rVV10, optB88-vdW and RPBE are single points on those structures. optB88-vdW is close kin to rev-vdW-DF2, so their agreement shows little, and RPBE has no dispersion, so it binds large fragments too weakly. A star marks what is adsorbed. Each fragment is alone in its cell on a clean face, where a film that grows is crowded and rough. Energies are electronic, with no zero-point energy unless they say so. The slab is Al96Ni48, with its lowest 80 atoms held, in a cell of 1.93 nm² by 25 Å, with a dipole correction. Its k-mesh is 2×2 shifted for structures and 3×3 for energies, which are extrapolated from a Gaussian smearing of 0.2 eV. Each energy had a search for lower electronic states. rev-vdW-DF2's also tested for a magnet, and the other methods have spin only where it found one. Free molecules and solids were relaxed in rev-vdW-DF2 too, in cells and meshes of their own, and each method has one cutoff for them and the slab. Atoms count as bonded within 1.22 times the sum of their covalent radii plus 0.1 Å, and hollows of different stacking aren't told apart. Wavenumbers are with the slab held still, so by the reduced mass the stretch of a bond to one of its atoms is too low, by up to about half where that atom is much the lighter.", "search": "The learned potential PET-MAD relaxed 112 starts, which were made by docking it at random sites. It then tried 96 changes to the lowest. Another learned potential relaxed 144 more starts. DFT relaxed 4 of the proposed structures.", "known_errors": ["Against 9 binding energies of H, O and small molecules on Ru, Rh and Ir, derived from measurements, the mean absolute error was 0.33 eV (29% of the mean size) in rev-vdW-DF2, 0.49 (43%) in r²SCAN+rVV10, 0.33 (29%) in optB88-vdW and 0.29 (25%) in RPBE. In rev-vdW-DF2, all of them were too strong. RPBE's error is mostly that of NH₃ and two alkanes, which it binds too weakly or not at all. In rev-vdW-DF2, 7 differences between them of over 0.2 eV (0.61 on average) were 25% off, and 100% had the right sign. So rev-vdW-DF2 missed our pass mark (0.2 eV and 25%, with differences under 50% off and 85% right in sign). Trends between faces are barely tested. No measured case had a halogen, a precursor or a large ligand, or was on Mo or a compound.", "In all 26 whole reactions that were checked against tabulated enthalpies (of metal halides, carbonyls and RuO₄), all four methods put the way from the gaseous precursor to the film too far uphill, by a mean 1.6 to 1.9 eV a molecule (47% to 57% of the mean size). Their spread doesn't show this error, and how it's shared among the steps is unknown.", "A random 75 early fragments were searched again, about three times as hard and from another seed. In rev-vdW-DF2 that found a state over 0.1 eV lower (3% of a mean formation energy) in 6 of them, by at most 0.8 eV. The larger ones among them had had about 50 to 65 starts on PET-MAD, where later ones have 112."], "first_starts_that_became_something_else_on_PET-MAD": {"Ni(Cp)* + cyclo[CCHCHCHCH]*": 5, "Ni(cyclo[CCHCHCHCH])2* + H*": 2, "Ni(cyclo[CCHCHCHCH])* + (Cp)*": 2, "Ni(Cp)* + cyclo[CCCHCHCH]* + H*": 1, "others": 2}, "formation_energy_eV": {"reaction": "Ni(solid) + 10 CH4(g) → Ni(cyclo[CCHCHCHCH])(Cp)* + 15.5 H2(g)", "rev-vdW-DF2": 9.04, "r²SCAN+rVV10": 10.46, "optB88-vdW": 8.91, "RPBE": 11.67, "range": "2.76 eV, 28% of their mean size (1.55 eV without RPBE)", "signs": "agree"}, "in_rev-vdW-DF2": {"bonded": "Ni to 4 Al; C to 1 Al (×4)", "bonds_to_the_slab_Å": {"Ni1–Al(s)": [2.37, 2.38, 2.41, 2.6], "C2–Al(s)": [2.14], "C10–Al(s)": [2.38], "C12–Al(s)": [2.07], "C13–Al(s)": [2.27]}, "own_bonds_Å": {"C2–C4": 1.48, "C4–C6": 1.38, "Ni1–C8": 2.02, "C6–C8": 1.45, "Ni1–C10": 2.19, "C2–C10": 1.53, "C8–C10": 1.46, "Ni1–C12": 2.05, "C12–C13": 1.48, "C13–C15": 1.44, "C15–C17": 1.4, "C12–C19": 1.42, "C17–C19": 1.42}, "bader_charge_e": -3.16, "bader_charges_e": {"Ni1": -0.93, "C2": -0.54, "C4": -0.13, "C6": -0.04, "C8": -0.12, "C10": -0.34, "C12": -0.62, "C13": -0.42, "C15": -0.09, "C17": -0.07, "C19": -0.11}, "work_function_eV": {"clean": 3.88, "with_it": 3.8}, "largest_move_of_a_slab_atom_Å": 0.48, "poses_and_their_eV_above_it_on_the_structures_mesh": [["Ni to 4 Al; C to 1 Al (×4)", 0.0], ["Ni to 4 Al; C to 1 Al (×5)", 0.09], ["Ni to 4 Al; C to 1 Al (×5)", 0.21], ["Ni to 4 Al; C to 1 Al (×4)", 0.22]], "structure_Å": "Ni1 0.00 0.00 1.50; C2 -1.76 2.79 2.13; H3 -2.65 3.12 2.69; C4 -0.50 3.44 2.55; H5 -0.34 4.53 2.53; C6 0.38 2.53 3.08; H7 1.37 2.76 3.47; C8 -0.22 1.21 3.11; H9 0.00 0.49 3.90; C10 -1.50 1.31 2.41; H11 -2.35 0.69 2.73; C12 1.71 -0.98 2.06; C13 3.10 -0.50 2.24; H14 3.33 0.57 2.33; C15 3.85 -1.52 2.92; H16 4.88 -1.43 3.24; C17 3.02 -2.63 3.08; H18 3.31 -3.59 3.51; C19 1.74 -2.31 2.56; H20 0.89 -2.99 2.55; Al(s) -1.20 -1.77 0.02; Al(s) 0.94 1.39 -0.17; Al(s) -1.71 0.86 0.08; Al(s) 1.41 -1.29 0.03; Al(s) -2.31 3.60 0.23; Al(s) 4.17 -0.75 0.25"}, "run_times": ["a search for a fragment's poses with the learned potential PET-MAD (164 atoms): 2,354 s on 16 vCPUs (AMD EPYC).", "relaxations with a learned potential, and not DFT (164 atoms): 42 s on one shared H100.", "rev-vdW-DF2 relaxation of a slab, 5 runs (144 to 164 atoms): 128 to 1,869 s each on 16 vCPUs (AMD EPYC, Intel Xeon).", "rev-vdW-DF2 single point on a slab, with a search for lower electronic states, 3 runs (144 to 164 atoms): 90 to 698 s each on 16 vCPUs (AMD EPYC, Intel Xeon).", "r²SCAN+rVV10 single point on a slab, with a search for lower electronic states, 2 runs (144 to 164 atoms): 226 to 366 s each on 16 vCPUs (AMD EPYC, Intel Xeon).", "optB88-vdW single point on a slab, with a search for lower electronic states, 2 runs (144 to 164 atoms): 227 to 305 s each on 16 vCPUs (Intel Xeon).", "RPBE single point on a slab, with a search for lower electronic states, 2 runs (144 to 164 atoms): 74 to 75 s each on 16 vCPUs (AMD EPYC).", "a run of the DFT code that needed more memory (164 atoms): 762 s on 16 vCPUs (AMD EPYC).", "rev-vdW-DF2 single point on a slab, with a search for lower electronic states (164 atoms): 253 s on 32 vCPUs (AMD EPYC).", "rev-vdW-DF2 force constants of an adsorbate by finite differences in the DFT code, 4 runs (164 atoms): 985 to 3,702 s each on 16 vCPUs (AMD EPYC, Intel Xeon)."]}